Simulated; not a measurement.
{"formula": "Ti3AlC2", "space_group": "P6_3/mmc", "property": "the elastic constants, and the bulk, shear and Young's moduli", "method": {"name": "small strains, starting from the crystal as relaxed in MS2", "program": "VASP 6.6.1", "run_in": "MS2", "as_run": ["VASP strained the relaxed crystal, in MS2."], "in_general": "The cell is strained slightly along each independent direction, its atoms are relaxed, and the elastic constants are read from the stresses, in the ground state's own method and magnetic order. The moduli are Hill's means for a dense polycrystal at 0 K. They say how a perfect crystal gives at first, and nothing of when it yields or breaks. Our DFT code, VASP or ABINIT gives the forces and stresses, and our own scripts fit the constants to them. Outside our DFT code they also relax the atoms, and they correct VASP's stress for its cutoff."}, "notes": ["VASP strained the relaxed crystal, in MS2."], "structure": {"cell": {"a": 3.067, "c": 18.583}, "sites": [["Ti", "2a", 0, 0, 0], ["Ti", "4f", "1/3", "2/3", 0.1272], ["Al", "2b", 0, 0, 0.25], ["C", "4f", "1/3", "2/3", 0.5693]], "relaxed_in": "MS2", "starting_structure": "a calculated one from the Materials Project"}, "values": {"bulk_modulus_in_GPa": 169, "shear_modulus_in_GPa": 140, "Young's_modulus_in_GPa": 329}, "notes_on_the_results": {"notes": ["Elastic constants in GPa (atoms relaxed under strains of about 2%, x along a and y in the plane of a and b): C₁₁ = 381, C₁₂ = 78.3, C₁₃ = 71.2, C₃₃ = 319, C₄₄ = 132.", "A polycrystal, by Hill's mean: bulk modulus 169 GPa, shear modulus 140 GPa, Young's modulus 329 GPa, Poisson's ratio 0.17."]}, "run_times": {"this_calculation": ["The learned potential PET-OMat, finite-difference Hessian to precondition DFT's relaxation, 4 runs (12 atoms): 13 to 15 s each on 4 vCPUs (AMD EPYC), summing to 56 s.", "VASP, MS2 relaxation in a fixed cell for the elastic constants, 2 runs (12 atoms, 1,444 k-points, 3 steps): 11 to 14 min each on 16 vCPUs (AMD EPYC).", "VASP, MS2 relaxation in a fixed cell for the elastic constants, 2 runs (12 atoms, 1,444 k-points, 3 steps): 28 to 40 min each on 32 vCPUs.", "Together these used 43 vCPU-hours."]}}